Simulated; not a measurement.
{"formula": "Fe4Al3", "space_group": "I4/mmm", "property": "pair of antisites", "of": {"defect": "Al and Fe on each other's sites", "charge": 0}, "method": {"name": "r²SCAN supercell, relaxed in a fixed cell", "program": "dft", "known_error": "It wasn't checked against measurement; in our tests larger cells changed it by up to 0.52 eV, and may change it by more where the two atoms aren't neighbours or leave their sites."}, "notes": ["Two nearby atoms of unlike elements, from among Al and Fe, were exchanged in an antiferromagnetic supercell of 112 atoms that repeats every 8.6 Å, and all atoms were relaxed in the fixed cell.", "An element's sites are numbered in the order in which the structure lists them.", "The remaining notes are on the crystal's structure and ground state.", "r²SCAN puts the magnetic metals Cr, Fe and Co too low in energy beside many of their compounds, so one that has been made can seem unstable, most of all where that element is among its competing phases.", "r²SCAN can give a metal moments that are too large, or that the real one lacks, and can choose the wrong order."], "values": {"energy_to_exchange_two_nearby_atoms_eV": 0.26}, "structure": {"cell": {"a": 3.05, "c": 19.151}, "sites": [["Fe", "4e", 0, 0, 0.1385], ["Fe", "4e", 0, 0, 0.4268], ["Al", "2a", 0, 0, 0], ["Al", "4e", 0, 0, 0.2931]], "relaxed_in": "r²SCAN", "starting_structure": "a calculated one from the Alexandria database"}, "ground_state": {"method": "r²SCAN", "program": "dft", "energy_above_hull_meV_per_atom": 38, "magnetic_order": "antiferromagnetic"}, "notes_on_the_results": {"notes": ["The cheapest pair is Al2–Fe2 (2.56 Å), whose exchange takes 0.26 eV.", "The mean distance to the atoms that were nearest to each site goes from 2.61 to 2.58 Å with Fe on Al2's site (4 Fe and 5 Al) and from 2.54 to 2.58 Å with Al on Fe2's site (5 Fe and 4 Al, which end at 2.49 to 2.68 Å).", "The exchanged atoms' moments: Fe +2.7 μB, against +2.7 on its own site. Each is counted in a sphere whose size follows the atom's shortest bond, so part of a change can come from that. It has a net moment of 0.06 μB.", "A learned potential (PET-OMat) gave DFT its first guesses, and found no other low minimum by pushing the atoms around this pair, leaving aside any in which it goes back. Also relaxed: Al1–Fe2 (2.57 Å), 0.31 eV higher; Al2–Fe1 (2.52 Å), 0.37 eV higher; Al1–Fe1 (2.65 Å), 0.44 eV higher. That comparison is only on the relaxation's coarser k-points."]}, "run_times": {"this_property": ["Choice of a supercell: 2 s on 16 vCPUs (AMD EPYC).", "The learned potential PET-OMat, relaxations of a supercell with an antisite pair (112 atoms, 4 defect positions): 59 s on 16 vCPUs (Intel Xeon).", "r²SCAN relaxation in a fixed cell, 3 runs (112 atoms, 16 k-points, spin-polarised): from 3.1 min to 3.8 min (both of those: 4 steps) on 16 vCPUs (AMD EPYC), summing to 10 min.", "r²SCAN relaxation in a fixed cell, 2 runs (112 atoms, 16 k-points, spin-polarised, 4 steps): 7 to 9 s each on one H100 GPU.", "r²SCAN single point (112 atoms, 16 k-points, spin-polarised): 6 s on one H100 GPU.", "r²SCAN single point, 5 runs (spin-polarised): from 11 s (14 atoms, 800 k-points) to 8.0 min (112 atoms, 100 k-points) on 16 vCPUs (AMD EPYC), summing to 18 min.", "r²SCAN single point (14 atoms, 128 k-points, spin-polarised): 9 s on 4 vCPUs (Intel Xeon 6975P-C).", "Together these used 7.7 vCPU-hours and 22 s of an H100.", "Its runs, timed or not, include those on the perfect crystal."]}}